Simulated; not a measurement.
{"formula": "LiZnPSe4", "space_group": "I-4", "property": "spin–orbit splittings at the band edges", "method": {"name": "r²SCAN with spin–orbit coupling", "program": "dft", "known_error": "In our tests on 11 semiconductors with no atom heavier than tellurium, r²SCAN's split-off energies were typically 5% under the measured ones (in Carrier and Wei, arXiv:cond-mat/0403409), while its gaps are usually too narrow, and its spin splittings have had only one test against measurement (Sakano et al., arXiv:1205.3005)."}, "notes": ["The bands, and so the gap, were made self-consistent with spin–orbit coupling, with no atom moved.", "Coordinates of k are in the reciprocal axes of the conventional cell.", "The remaining notes are on the crystal's structure and ground state.", "The gap in r²SCAN+rVV10 is typically 20 to 30% too narrow, by our tests."], "structure": {"cell": {"a": 6.021, "c": 9.38}, "sites": [["Li", "2a", 0, 0, 0], ["Zn", "2b", 0, 0, 0.5], ["P", "2c", 0, 0.5, 0.25], ["Se", "8g", 0.2213, 0.2666, 0.3647]], "relaxed_in": "r²SCAN+rVV10", "starting_structure": "a calculated one, made by putting other elements into a structure from the Materials Project or the Crystallography Open Database and relaxing it with the learned potential PET-OMat"}, "values": {"r²SCAN_gap_without_the_coupling_eV": 1.99, "r²SCAN_gap_with_the_coupling_eV": 1.98, "valence_top_at": "near k = (0.5, 0.5, 0.02)", "conduction_bottom_at": "zone-boundary point k = (0, 0, 1)", "valence_spin_splitting_meV": 3, "valence_spin_splitting_coefficient_α_eV_Å": 0.11, "conduction_spin_splitting_meV": 0, "conduction_spin_splitting_coefficient_α_eV_Å": 0.05}, "ground_state": {"method": "r²SCAN+rVV10", "program": "dft", "energy_above_hull_meV_per_atom": 23, "magnetic_order": "none"}, "notes_on_the_results": {"notes": ["Without the coupling, neither edge is a threefold level that lies clear of the other bands, so no split-off energy is given.", "Spins at the valence edge: the band's two branches lie 3.1 meV apart. The edge lies 0.014 Å⁻¹ from the zone-boundary point k = (0.5, 0.5, 0), where time reversal makes them meet, and under 1 meV higher than the band there. Near that point they part by 2αk, with a linear coefficient α of 0.11 eV Å along [0 0 1] and next to nothing across it. The spins keep mostly to one axis, along [0 0 1]. Their component along it makes up 95% of their squared length, with each direction of k weighted by its splitting squared. Rashba's pattern makes up 3% of the spins' squared length, with the same weights.", "Spins at the conduction edge: the band's two branches lie within 1 meV of each other. Near the zone-boundary point k = (0, 0, 1) they part by 2αk, with a linear coefficient α of 0.05 eV Å across [0 0 1] and next to nothing along it. The spins turn the opposite way to k as k goes round the point, in Dresselhaus's pattern. Their component along any one axis makes up at most 50% of their squared length, with each direction of k weighted by its splitting squared. Rashba's pattern makes up 0% of the spins' squared length, with the same weights."]}, "run_times": {"this_property": ["r²SCAN single point, 2 runs (7 atoms): 5 s (4×4×4 k-mesh) and 12 s (6×6×6 k-mesh) on 4 vCPUs (Intel Xeon).", "r²SCAN single point with band energies, 2 runs (7 atoms, 4×4×4 k-mesh): 12 s (bands at 62 k-points) and 17 s (bands at 18 k-points) on 4 vCPUs (Intel Xeon).", "r²SCAN+SOC single point with band energies (7 atoms, 4×4×4 k-mesh, with a search for the band edges over many further k-points): 39 s on 16 vCPUs (Intel Xeon).", "Together these used 13 vCPU-minutes."]}}